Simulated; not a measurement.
{"formula": "Ti2Ru3As2", "space_group": "R3m", "property": "point defect", "of": {"defect": "Ge on As's site", "site": ["As", "3a", 0, 0, 0.2523]}, "method": {"name": "r²SCAN supercell at one k-point, searched from several starting structures in PBEsol, corrected for its size, and set against HSE06's band edges", "program": "VASP 6.6.1, with our DFT code for the band edges and the permittivity, and pydefect 0.10.1 for the correction", "known_error": "Twenty-four acceptors' levels were 0.26 eV from measured ones on average, and mostly too deep; formation energies were 0.5 eV off for Schottky and Frenkel pairs, nearly all in halides, and a like calculation of neutral oxygen vacancies was 0.8 eV off."}, "notes": ["Charges from +1 to −1 were calculated, in a supercell of 77 atoms whose images lie 11.1 Å apart. There, at one mean-value k-point, away from Γ, VASP relaxed nine defect structures with PBEsol, and then, with r²SCAN, the best at each charge that the defect held. A relaxation stops, often at its first step in the second functional, once it is predicted to gain under 4 meV more in the first or 8 meV in the second, and that gain is counted. One that runs out of steps may have up to 50 meV left. The size correction (after Kumagai and Oba) uses a static permittivity of 49 to 54 by axis. Of two sites it is on the one that is lowest at a charge of −1, by 0.34 eV in PBEsol. Its other charges were started only there, and on another site its levels may differ.", "This method can miss carriers that trap themselves on low-spin Co in its oxides, so it may miss one on Ru here, and a shallow level may in truth be deep.", "Only the nearest neighbours are listed, so longer bonds may be left out."], "structure": {"cell": {"a": 4.211, "c": 20.565}, "sites": [["Ti", "3a", 0, 0, 0], ["Ti", "3a", 0, 0, 0.4889], ["Ru", "3a", 0, 0, 0.1227], ["Ru", "3a", 0, 0, 0.6173], ["Ru", "3a", 0, 0, 0.8719], ["As", "3a", 0, 0, 0.2523], ["As", "3a", 0, 0, 0.7403]], "relaxed_in": "r²SCAN", "starting_structure": "a calculated one from the Open Quantum Materials Database"}, "values": {"host_band_gap_eV": 0.89, "stable_charges": [0, -1], "transition_levels": [{"charges": "0/-1", "above_valence_band_eV": 0.0, "below_conduction_band_eV": 0.89, "kind": "shallow acceptor"}], "formation_energy_with_fermi_level_at_valence_band_top_eV": {"0": 0.51, "-1": 0.51}, "formation_energy_with_fermi_level_in_mid_gap_eV": 0.07, "growth_for_these_energies": {"favours_the_defect": "most", "chemical_potentials_from_elements_at_0_K_eV": {"Ge": -1.38, "As": -0.8}, "in_equilibrium_with": ["the phases into which the crystal would decompose, in its place", "elemental Ru", "solid TiRu from the Materials Project", "solid Ti₅Ru₆As₆ from our own calculations", "solid Ru₂TiGe from the Materials Project"]}}, "ground_state": {"method": "r²SCAN", "program": "our DFT code", "energy_above_hull_meV_per_atom": 29, "magnetic_order": "none"}, "notes_on_the_results": {"notes": ["Aligned by the mean electrostatic potential, HSE06's valence-band top lies 0.17 eV below r²SCAN's, and its conduction-band bottom 0.15 eV above r²SCAN's, whose gap is 0.56 eV with the supercell's settings. Unless it is said below, a deep level stays put while those edges move, so its depth changes by that edge's shift.", "The level (0/−1) is shallow: no deeper state of its hole was found by a search that began in PBEsol, and a hydrogen-like model with a calculated band mass of 0.48 free-electron masses binds it by under 0.01 eV.", "At a charge of −1, it has 7 Ru at 2.53 to 2.69 Å and 3 Ti at 2.93 Å, where As had 7 Ru at 2.52 to 2.67 Å and 3 Ti at 2.95 Å.", "These energies put the crystal 29 meV per atom above its competing phases of other formulas, which is within the functional's error, so it is taken as level with them, which narrows the chemical potentials' range or fixes them.", "With the Fermi level less than 0.38 eV below the conduction-band bottom its energy is below zero, so it would form until it had pushed the Fermi level back.", "The remaining notes are on the crystal's structure and ground state.", "At its size, the gap in r²SCAN is typically 20 to 40% too narrow, by our tests, and can be under half the real one."]}, "run_times": {"this_property": ["Our DFT code, r²SCAN single point (7 atoms, 108 k-points): 7 s on 4 vCPUs (Intel Xeon).", "Our DFT code, HSE06 single point with band energies (7 atoms, 196 k-points, bands at 2 k-points): 60 s on 16 vCPUs (Intel Xeon).", "Our DFT code, r²SCAN single point with band energies (7 atoms, 196 k-points, bands at 4 k-points): 10 s on 4 vCPUs (Intel Xeon).", "Our DFT code, r²SCAN DFPT Γ-point phonons, permittivity and Born charges with their ground state (7 atoms, 392 k-points, further k-points of its own for the field's response): 32 s on 16 vCPUs (AMD EPYC).", "pydefect, finite-size charge corrections, 8 runs: 2 to 3 s each on 4 vCPUs (AMD EPYC), summing to 21 s.", "Its runs, timed or not, include those on the perfect crystal, and any on an element, but not those behind its hull of competing phases."]}}